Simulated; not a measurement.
{"title": "The resistivity that dilute H adds to Mo", "method": "Plane-wave PAW DFT in our DFT code, at 570 eV with a Fermi–Dirac smearing of 0.1 eV. In a small cell of 64 sites, r²SCAN relaxed each defect from one or more shaken starts with no symmetry, and the lowest end was searched for lower electronic and magnetic states in each functional but LAK, which is run without spin, and only where r²SCAN finds no moment. A moment that gains under 0.01 eV is dropped. That form, and up to two within 0.2 eV of it, were then relaxed with their symmetry held in a large cell of 216 sites at the crystal's own lattice, which chose between them. The resistivity is that of a lone defect in the infinite metal, to all orders in the large cell's self-consistent potential (on 3×3×3 k-points), and is averaged over its equivalent sites and orientations. One at.% is one defect for each 100 of the crystal's atoms. PBEsol, RPBE and LAK take the same structure, scaled to their own volume of the crystal. It's the cold, dilute limit, with no phonons, clusters or Kondo effect, and with no spin–orbit coupling unless that is named.", "our tests": "In our r²SCAN tests on about ten symmetric defects in six good metals, a denser mesh or a smearing of 0.04 eV changed the resistivity by at most 2%, and a cell of half the size by at most 4% (or 5% for one very weak scatterer). On 28 impurities' places, about twice as many fresh starts of the same kinds found nothing lower by more than about 0.01 eV, but other kinds of start often did. The functionals' spread is no bound on the error. Every guest between the sites also had a separate search, which began with it in a host atom's place. That found a lower form for about one in twelve, all in compounds, and their records give that form or tell of it. About half of all the guests between the sites also had a wider search in VASP, which led to a form lower than ours for about 4% of them, so some of the rest probably have one too. Where H, B, C, N, O, F, P, S, Cl or Ar stands for a host atom, it was also searched from farther off that site. That found a lower form or pair at about one site in five, as their records say. Other guests had that search only in a few roomy hosts. About 600 of the searched sites also had a wider search in VASP, which led to a still lower form or pair at about 4% of them, so some of the rest probably have one too.", "lab check": "This method passed its lab check on elemental metals. The main method differed from the measured residual resistivities of 67 solutes and vacancies, in 12 elemental metals, by 30% on average, where our limit for passing is 35%. The 6 vacancies were off by a factor of 1.6 on average (5 too high), and the 12 solutes in cobalt by a factor of 1.6 on average (11 too low). The worst was a magnetic solute, too low by a factor of 4.9 in r²SCAN, but within a quarter in three other functionals. The main method differed from 6 less certain values, among them Ru's only two, by a factor of 2.3 on average. We found no measurement for Rh, Ir or a compound.", "host": {"formula": "Mo", "structure": "bcc", "space group": "Im-3m (229)", "a, b and c in r²SCAN, Å": [3.151, 3.151, 3.151]}, "defects": [{"defect": "H between the sites", "the added resistivity in the dilute limit, in µΩ·cm per at.%, as a mean over directions": {"r²SCAN": 0.631, "PBEsol": 0.601, "RPBE": 0.629, "LAK": 0.688}, "the methods' range, as % of their mean": 14, "that resistivity from the small cell, in r²SCAN": {"relaxed": 0.641}, "the relaxed defect, in r²SCAN": {"nearest atoms' distances from it, Å (and those of their sites in the perfect crystal)": ["4 Mo at 1.83 (1.76)"], "largest move of a host atom, Å": 0.07, "swelling of the crystal at a fixed number of sites, Å³, from the stress": 3.1, "Bader charge, e": -0.56}, "search": {"starts": 3, "of which ended in this form": 3}}, {"defect": "H bound to a vacancy on the Mo site", "the added resistivity in the dilute limit, in µΩ·cm per at.%, as a mean over directions": {"r²SCAN": 5.68, "PBEsol": 5.01, "RPBE": 5.48, "LAK": 6.98}, "the methods' range, as % of their mean": 34, "that resistivity from the small cell, in r²SCAN": {"relaxed": 5.65, "with the host's atoms left on their sites": 5.69}, "the relaxed defect, in r²SCAN": {"nearest atoms' distances from it, Å (and those of their sites in the perfect crystal)": ["1 Mo at 1.88 (1.89)", "4 Mo at 2.24 (2.25)"], "largest move of a host atom, Å": 0.04, "distance from the site's middle, Å": 1.26, "swelling of the crystal at a fixed number of sites, Å³, from the stress": -5.0, "Bader charge, e": -0.41}, "search": {"starts": 4, "of which ended in this form": 4}}], "where it sits": {"about": "Each place's energy over the lowest one's, in eV, with any host atom that it replaces returned to the crystal. Vibrations are left out, and this doesn't say how much dissolves.", "between the sites": {"r²SCAN": 0.0, "PBEsol": 0.0, "RPBE": 0.0}, "bound to a vacancy on the Mo site": {"r²SCAN": 2.03, "PBEsol": 1.89, "RPBE": 1.77}}, "series": ["The resistivity of H between the sites in conductors for wiring", "The resistivity of foreign atoms between the sites of Mo", "The resistivity of H in place of an atom in conductors for wiring", "The resistivity of foreign atoms on the Mo site of Mo"], "structures, in r²SCAN": {"crystal": {"primitive vectors, Å": [[-1.5755, 1.5755, 1.5755], [1.5755, -1.5755, 1.5755], [1.5755, 1.5755, -1.5755]], "atoms, Å": ["Mo 0 0 0"], "supercell, in primitive vectors": [[6, 0, 0], [0, 6, 0], [0, 0, 6]]}, "H between the sites": {"place in the crystal, Å": [1.576, 0.788, 0.0], "nearest atoms, from there": ["H 0 0 0", "Mo -1.64 -0.823 0", "Mo 0 0.823 -1.64", "Mo 1.64 -0.823 0", "Mo 0 0.823 1.64", "Mo 0 -2.374 1.587", "Mo -1.587 2.374 0", "Mo 1.587 2.374 0", "Mo 0 -2.374 -1.587", "Mo 3.155 0.79 -1.58", "Mo -3.155 0.79 -1.58", "Mo -3.155 0.79 1.58", "Mo -1.58 -0.79 3.155", "Mo 1.58 -0.79 3.155", "Mo 3.155 0.79 1.58", "Mo 1.58 -0.79 -3.155", "Mo -1.58 -0.79 -3.155", "Mo 0 3.946 -1.577", "Mo 0 3.946 1.577", "Mo -1.577 -3.946 0", "Mo 1.577 -3.946 0"]}, "H bound to a vacancy on the Mo site": {"place in the crystal, Å": [0.0, 0.0, 0.0], "nearest atoms, from there": ["H 0 1.259 0", "Mo -1.568 -1.57 1.568", "Mo 1.568 -1.57 1.568", "Mo 1.568 -1.57 -1.568", "Mo -1.568 -1.57 -1.568", "Mo 1.571 1.566 -1.571", "Mo -1.571 1.566 -1.571", "Mo -1.571 1.566 1.571", "Mo 1.571 1.566 1.571", "Mo 0 -3.115 0", "Mo 3.117 -0.006 0", "Mo -3.117 -0.006 0", "Mo 0 -0.006 3.117", "Mo 0 -0.006 -3.117", "Mo 0 3.14 0", "Mo -3.146 -0.003 3.146", "Mo 3.146 -0.003 3.146", "Mo 3.146 -0.003 -3.146", "Mo -3.146 -0.003 -3.146", "Mo 0 -3.148 3.146", "Mo 0 -3.148 -3.146", "Mo 3.146 -3.148 0", "Mo -3.146 -3.148 0", "Mo 0 3.15 -3.151", "Mo 3.151 3.15 0", "Mo -3.151 3.15 0", "Mo 0 3.15 3.151"]}}, "run_times": ["r²SCAN relaxation of the perfect crystal in our DFT code (1 atoms): 5 s on 8 vCPUs (AMD EPYC).", "r²SCAN relaxations from several starts, without symmetry, in our DFT code, 2 runs (64 to 65 atoms): 927 to 1,479 s each on 16 vCPUs (AMD EPYC).", "r²SCAN search for lower electronic states in our DFT code, 2 runs (64 to 65 atoms): 544 to 1,137 s each on 16 vCPUs (AMD EPYC).", "PBEsol stresses of the perfect crystal, for its volume, in our DFT code (1 atoms): 10 s on 8 vCPUs (AMD EPYC).", "PBEsol search for lower electronic states in our DFT code, 2 runs (64 to 65 atoms): 225 to 556 s each on 16 vCPUs (AMD EPYC).", "RPBE stresses of the perfect crystal, for its volume, in our DFT code (1 atoms): 6 s on 8 vCPUs (AMD EPYC).", "RPBE search for lower electronic states in our DFT code, 2 runs (64 to 65 atoms): 264 to 445 s each on 16 vCPUs (AMD EPYC).", "r²SCAN relaxation in our DFT code, 2 runs (216 to 217 atoms): 401 to 512 s each on 16 vCPUs (AMD EPYC).", "r²SCAN residual resistivity in our DFT code, 5 runs (64 to 217 atoms): 88 to 698 s each on 16 vCPUs (AMD EPYC, Intel Xeon).", "PBEsol residual resistivity in our DFT code, 2 runs (216 to 217 atoms): 457 to 545 s each on 16 vCPUs (AMD EPYC).", "RPBE residual resistivity in our DFT code, 2 runs (216 to 217 atoms): 450 to 512 s each on 16 vCPUs (AMD EPYC).", "LAK stresses of the perfect crystal, for its volume, in our DFT code (1 atoms): 7 s on 8 vCPUs (AMD EPYC).", "LAK residual resistivity in our DFT code, 2 runs (216 to 217 atoms): 590 to 619 s each on 16 vCPUs (AMD EPYC).", "r²SCAN single point on the perfect supercell in our DFT code, 2 runs (64 to 216 atoms): 11 to 47 s each on 16 vCPUs (AMD EPYC).", "PBEsol single point on the perfect supercell in our DFT code (216 atoms): 40 s on 16 vCPUs (AMD EPYC).", "RPBE single point on the perfect supercell in our DFT code (216 atoms): 51 s on 16 vCPUs (AMD EPYC).", "r²SCAN stresses of the perfect crystal, for its volume, in our DFT code (1 atoms): 6 s on 8 vCPUs (AMD EPYC)."]}